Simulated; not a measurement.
{"formula": "Sc5Ag4Zn", "space_group": "P4/mmm", "property": "surface energy and work function", "of": {"face": "(1 0 0)", "terminations": ["5 Sc, with Ag4Zn at 1.70 Å beneath it as cut", "Ag4Zn, with 5 Sc at 1.70 Å beneath it as cut"]}, "method": {"name": "r²SCAN on a slab", "program": "dft", "known_error": "In our r²SCAN tests, work functions were 0.2 eV too low on average and up to 0.7 (37 faces of 16 crystals), and five elements' mean surface energies within 21% of measurement; compounds' are untested."}, "notes": ["The surface stress is rough: in our test on one face of a metal, it went from 0.8 to 1.9 N/m with the mesh and the thickness.", "The cut breaks 27.7 Sc–Ag (2.95 to 2.96 Å), 8.7 Sc–Sc (3.40 Å), 6.9 Ag–Ag (3.40 Å) and 6.9 Sc–Zn (2.90 Å) bonds per nm², for the two new faces together.", "The slab's two sides differ, so its energy and stress are their means, and any pair of numbers is in the order of the terminations.", "The slab is bare and stoichiometric. A learned potential (PET-OMat) chose its cut and starting positions, from which r²SCAN relaxed it, with its middle held. A reconstruction may have been missed, and no other thickness was tried."], "structure": {"cell": {"a": 3.401, "c": 16.968}, "sites": [["Sc", "1a", 0, 0, 0], ["Sc", "2g", 0, 0, 0.2022], ["Sc", "2g", 0, 0, 0.4048], ["Ag", "2h", 0.5, 0.5, 0.1011], ["Ag", "2h", 0.5, 0.5, 0.3044], ["Zn", "1d", 0.5, 0.5, 0.5]], "relaxed_in": "r²SCAN", "starting_structure": "a calculated one from the Open Quantum Materials Database", "slab": {"atoms": 40, "thickness_A": 13.6, "surface_cell": {"a": 3.4, "b": 16.97, "gamma": 90.0}}}, "values": {"mean_surface_energy_J_per_m2": 1.48, "work_function_eV": [3.36, 4.11], "mean_tensile_surface_stress_averaged_over_directions_N_per_m": 1.3, "outer_atoms_move_out_from_slab_middle_A": [{"Sc": -0.1}, {"Ag": -0.02, "Zn": -0.04}]}, "ground_state": {"method": "r²SCAN", "program": "dft", "energy_above_hull_meV_per_atom": 0, "magnetic_order": "none"}, "notes_on_the_results": {"notes": ["Another cut of this face gives 1.51 J/m², as the mean of its two sides."]}, "run_times": {"this_property": ["The learned potential PET-OMat, first guess at the structure, which DFT may not use (10 atoms): 12 s on 4 vCPUs (AMD EPYC).", "The learned potential PET-OMat, screening and relaxations of candidate slabs, 4 runs (at most 112 atoms): from 20 s (1 face) to 3.3 min (15 faces) on 16 vCPUs (AMD EPYC), summing to 4.9 min.", "r²SCAN relaxation in a fixed cell, 5 runs (cell with vacuum, 4 steps): from 19 s (10 atoms, 121 k-points) to 2.5 min (40 atoms, 33 k-points) on 16 vCPUs (Intel Xeon), summing to 5.9 min.", "r²SCAN single point, 6 runs: from 21 s (10 atoms, 1,024 k-points) to 2.6 min (40 atoms, 64 k-points, cell with vacuum) on 16 vCPUs, summing to 7.4 min.", "r²SCAN single point, 2 runs (10 atoms, 256 k-points, cell with vacuum): 57 to 66 s each on 4 vCPUs (Intel Xeon).", "Together these used 5.0 vCPU-hours.", "These runs were for 5 cuts of its faces together."]}}